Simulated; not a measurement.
{"formula": "AgGaSiS4", "space_group": "I-4", "property": "point defect", "of": {"defect": "Sn on Ga's site"}, "method": {"name": "r²SCAN supercell at one k-point, searched from several starting structures in PBEsol, corrected for its size, and set against HSE06's band edges", "program": "VASP 6.6.1, with our DFT code for the band edges and the permittivity, and pydefect 0.10.1 for the correction"}, "notes": ["Charges from +1 to −1 were calculated, in a supercell of 56 atoms whose images lie 11.5 Å apart. There, at one mean-value k-point, away from Γ, VASP relaxed eight defect structures with PBEsol, and then, with r²SCAN, the best at each charge that the defect held. A relaxation stops, often at its first step in the second functional, once it is predicted to gain under 4 meV more in the first or 8 meV in the second, and that gain is counted. One that runs out of steps may have up to 50 meV left. The size correction (after Kumagai and Oba) uses a static permittivity of 8.1 to 8.2 by axis.", "The remaining notes are on the crystal's structure and ground state.", "r²SCAN puts Cu's and Ag's filled d levels too high, so such a compound's gap is typically 0.6 to 1.1 eV too narrow, and can close."], "caution": "Some of these results are doubtful; see the notes after them.", "values": {"host_band_gap_eV": 3.56, "stable_charges": [1, 0, -1], "transition_levels": [{"charges": "+1/0", "above_valence_band_eV": 2.08, "below_conduction_band_eV": 1.48}, {"charges": "0/-1", "above_valence_band_eV": 2.22, "below_conduction_band_eV": 1.33}], "formation_energy_with_fermi_level_at_valence_band_top_eV": {"+1": -1.02, "0": 1.06, "-1": 3.28}, "formation_energy_with_fermi_level_in_mid_gap_eV": 0.76, "growth_for_these_energies": {"favours_the_defect": "most", "chemical_potentials_from_elements_at_0_K_eV": {"Sn": -0.56, "Ga": -1.57}, "in_equilibrium_with": ["solid SiS₂ from the Materials Project", "solid AgGaS₂ from the Materials Project", "solid SnS₂ from the Materials Project", "solid Ag₁₀Si₃S₁₁ from the Materials Project", "solid SnSiS₃ (structure by analogy)"]}, "unpaired_electrons": {"+1": 0, "0": 1, "-1": 0}, "capture_of_a_carrier": {"charge_before": 0, "captures": "hole", "zero_phonon_line_eV": 2.07, "relaxation_energy_eV": 0.59, "mean_phonon_energy_meV": 36, "huang_rhys_factor": 16.7, "classical_barrier_to_nonradiative_capture_eV": 0.92, "emission_peak_if_radiative_eV": 1.48, "emission_width_at_300_K_eV": 0.44}}, "structure": {"cell": {"a": 5.735, "c": 9.425}, "sites": [["Ag", "2a", 0, 0, 0], ["Ga", "2b", 0, 0, 0.5], ["Si", "2c", 0, 0.5, 0.25], ["S", "8g", 0.2093, 0.253, 0.3617]], "relaxed_in": "r²SCAN", "starting_structure": "a calculated one from the Alexandria database"}, "ground_state": {"method": "r²SCAN", "program": "our DFT code", "energy_above_hull_meV_per_atom": 0, "magnetic_order": "none"}, "notes_on_the_results": {"notes": ["Aligned by the mean electrostatic potential, HSE06's valence-band top lies 0.53 eV below r²SCAN's, and its conduction-band bottom 0.21 eV above r²SCAN's, whose gap is 2.82 eV with the supercell's settings. Unless it is said below, a deep level stays put while those edges move, so its depth changes by that edge's shift.", "At a charge of +1, it has 4 S at 2.42 Å, where Ga had 4 S at 2.29 Å. At a charge of 0, with one unpaired electron and 86% of the atoms' spin on one Sn and four S, it has 4 S at 2.58 Å, where Ga had 4 S at 2.29 Å. At a charge of −1, it has 4 S at 2.65 to 2.75 Å, where Ga had 4 S at 2.29 Å, and lies 0.6 Å off the site, and one S atom has moved 0.8 Å away from the defect's site.", "At a charge of 0 the defect can capture a hole from the valence-band top, which frees 2.07 eV. The atoms then move, by 3.0 amu^½ Å in mass-weighted distance, and give 0.59 eV to phonons, so the emission peaks at 1.48 eV. Of that relaxation, 0.09 eV is the correction for the cell's size, mostly for the ions' polarisation beyond it. The motion and its forces are only those within the cell. By the forces that set off that motion, the phonons' mean energy is 36 meV, and so the Huang–Rhys factor is 17. That makes the band 0.34 eV wide at half its height in the cold, and 0.44 eV at 300 K. The two states' parabolas cross 0.92 eV up, which is the classical barrier to capture without light. Any error in HSE06's gap passes into these energies. Stiff modes rule the phonons' mean energy, so the Huang–Rhys factor is a lower bound. In our tests in GaN, this method's emission peaks were 0.15 to 0.9 eV too low.", "With the Fermi level less than 1.02 eV above the valence-band top, or less than 0.27 eV below the conduction-band bottom, its energy is below zero, so it would form until it had pushed the Fermi level back.", "The charge 0 is stable by only 0.07 eV, which is within this method's error, so it may not be stable at all. Only the nearest neighbours are listed, so longer bonds may be left out. HSE06 often makes so wide a gap too narrow, by a few tenths of an eV or, in the widest, by over 2 eV, so levels may lie further from one edge or both than is given, and one just inside the true gap may be missed. The edges' error also passes into the formation energies of charged states, and of those with a shallow or localised carrier."], "on_the_method": {"known_error": "Twenty donors' levels were 0.15 eV from measured ones on average, but the seven deeper than 0.1 eV were 0.4 off and the worst 1.4; formation energies were 0.5 eV off for Schottky and Frenkel pairs, nearly all in halides, and a like calculation of neutral oxygen vacancies was 0.8 eV off."}}, "run_times": {"this_property": ["Our DFT code, r²SCAN single point (7 atoms, 4×4×4 k-mesh): 6 s on 4 vCPUs (AMD EPYC).", "Our DFT code, HSE06 single point with band energies (7 atoms, 4×4×4 k-mesh, bands at 3 k-points): 27 s on 16 vCPUs (AMD EPYC).", "Our DFT code, r²SCAN single point with band energies (7 atoms, 5×5×5 k-mesh, bands at 4 k-points): 7 s on 4 vCPUs (AMD EPYC).", "Our DFT code, r²SCAN DFPT Γ-point phonons, permittivity and Born charges with their ground state (7 atoms, 4×4×4 k-mesh, further k-points of its own for the field's response): 15 s on 16 vCPUs (AMD EPYC).", "pydefect, finite-size charge corrections, 9 runs: 2 s each on 4 vCPUs (Intel Xeon), summing to 18 s.", "Its runs, timed or not, include those on the perfect crystal, and any on an element, but not those behind its hull of competing phases."]}}